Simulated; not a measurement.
{"formula": "C18H26", "space_group": "P-1", "property": "refractive index and optical absorption", "method": {"name": "r²SCAN+rVV10 by independent particles, moved to HSE06's gap, without excitons, local fields, phonons or spin–orbit coupling", "program": "dft", "known_error": "In our tests on three crystals of molecules or rare-gas atoms the refractive index was 6 to 9% too high, partly because their relaxed cells are denser than the measured ones."}, "notes": ["Local fields, which are strong in a molecule or a molecular ion, would lower the index most along its bonds, and can halve the birefringence.", "The onsets rest on HSE06's gap, which is too narrow in such crystals, and leave out excitons, which lower a real edge and so take back much of that error, or reverse it. In our two tests, that gap lay 0.3 and 0.4 eV above the measured edge of absorption.", "Coordinates of k are in the reciprocal axes of the conventional cell.", "The remaining notes are on the crystal's structure and ground state.", "In a crystal of molecules, the gap in r²SCAN+rVV10 was typically 35 to 45% narrower than by G₀W₀ in our tests."], "structure": {"cell": {"a": 6.779, "b": 7.412, "c": 8.256, "alpha": 64.69, "beta": 68.41, "gamma": 69.19}, "sites": [["C", "2i", -0.0105, 0.2653, 0.0058], ["C", "2i", -0.0009, 0.1107, 0.9234], ["C", "2i", 0.1075, 0.7729, 0.3523], ["C", "2i", 0.1323, 0.1776, 0.6025], ["C", "2i", 0.1891, 0.8075, 0.1681], ["C", "2i", 0.1948, 0.1094, 0.7596], ["C", "2i", 0.229, 0.6892, 0.4971], ["C", "2i", 0.2721, 0.2128, 0.4092], ["C", "2i", 0.4229, 0.7474, 0.0715], ["H", "2i", -0.0053, 0.4156, 0.898], ["H", "2i", 0.1267, 0.216, 0.066], ["H", "2i", 0.1608, 0.7183, 0.8852], ["H", "2i", 0.1684, 0.7866, 0.5826], ["H", "2i", 0.2069, 0.5355, 0.5911], ["H", "2i", 0.2278, 0.374, 0.3229], ["H", "2i", 0.2503, 0.1215, 0.3447], ["H", "2i", 0.3612, 0.0654, 0.7689], ["H", "2i", 0.4035, 0.6795, 0.4375], ["H", "2i", 0.4447, 0.1743, 0.4043], ["H", "2i", 0.4413, 0.6709, 0.9773], ["H", "2i", 0.4994, 0.8769, -0.014], ["H", "2i", 0.5198, 0.6418, 0.1704]], "relaxed_in": "r²SCAN+rVV10", "starting_structure": "a measured one from the Crystallography Open Database"}, "values": {"refractive_index_at_long_wavelengths": 1.72, "electronic_permittivity": 2.95, "refractive_index_at_589_nm": 1.75, "refractive_index_at_589_nm_by_polarisation": {"at 8° from b": 1.61, "at 18° from a": 1.76, "nearly perpendicular to the ab plane": 1.87}, "birefringence_at_long_wavelengths": 0.239, "birefringence_at_589_nm": 0.267, "abbe_number": 30, "onset_of_direct_absorption_at_1_per_μm_eV": 3.87, "onset_above_band_gap_eV": 0.11, "onset_of_direct_absorption_at_10_per_μm_eV": 5.1, "direct_absorption_at_589_nm_per_μm": 0, "efficiency_of_an_ideal_solar_cell_0.5_μm_thick_by_direct_absorption_percent": 0.1}, "ground_state": {"method": "r²SCAN+rVV10", "program": "dft", "energy_above_hull_meV_per_atom": 113, "magnetic_order": "none"}, "notes_on_the_results": {"notes": ["Every transition is moved up by 0.86 eV, which makes the least direct gap 3.87 eV, as in HSE06. The band gap in HSE06 is 3.75 eV, and without phonons nothing is absorbed between the two.", "The transition across r²SCAN+rVV10's least direct gap, at the zone-boundary point k = (0, 0, 0.5), is weak: its Kane energy 2|p|²/m is 0.26 eV, as a mean over polarisations. The first transition at that point whose mean Kane energy is 1 eV or more lies 2.20 eV higher.", "Some polarisation reaches 1 per μm at 3.87 eV, and each has done so by 6.16 eV. But they don't all reach it at once until 6.36 eV.", "Up to 11 eV, the mean ε₂, smoothed by 0.1 eV, has peaks of 0.54 at 4.1 eV, 0.78 at 5.2 eV, 3.7 at 6.0 eV and 2.2 at 6.6 eV.", "The remaining notes are on the crystal's structure and ground state.", "Its volume ends 7% smaller than in the measured structure from which it began. The calculation leaves out thermal and zero-point expansion."]}, "run_times": {"this_property": ["HSE06 single point with band energies (44 atoms, 36 k-points, bands at 6 k-points): 27 s on 16 vCPUs (AMD EPYC).", "r²SCAN+rVV10 single point with independent-particle optics (44 atoms, 48 k-points, 24-point k-mesh for the optics, 142 bands, k·p interpolation between the k-points): 31 s on 16 vCPUs (AMD EPYC).", "r²SCAN+rVV10 single point with independent-particle optics (44 atoms, 48 k-points, 1 k-point for the optics, 58 empty bands): 15 s on 16 vCPUs (AMD EPYC).", "Together these used 19 vCPU-minutes."]}}